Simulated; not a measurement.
{"formula": "Na5OsO6", "space_group": "C2/m", "property": "effective masses", "method": {"name": "r²SCAN without spin–orbit coupling or phonons, as the bare bands' conductivity masses, averaged over each edge's carriers at 300 K", "program": "The DFT code and BoltzTraP2 26.3.1", "known_error": "We have no test on magnets or on bands as narrow as its electrons' and holes', whose masses depend strongly on the functional, and whose real carriers often hop as small polarons."}, "notes": ["A carrier's mass is the harmonic mean over directions.", "The distance to the next band is the least at one k-point, among the states within 0.1 eV of the edge.", "Spin–orbit coupling on its heavy atoms can change the masses markedly.", "The moments are held in their order, which a real crystal may have lost at 300 K. Another order, even of nearly the same energy, can halve or double a heavy mass.", "The remaining notes are on the crystal's structure and ground state.", "The magnetic orders were compared without spin–orbit coupling, which is strong on Os, and can change which is lowest.", "r²SCAN can choose the wrong magnetic order, or give one to a crystal that really has none."], "caution": "Some of these results are doubtful; see the notes after them.", "values": {"electron_mass_mₑ": 4.1, "electron_masses_by_direction_mₑ": {"at 11° from [10−1]": 2.3, "at 12° from [101]": 5.5, "along b": 9.4}, "electron_density_of_states_mass_mₑ": 6.1, "effective_density_of_conduction_states_at_300_K_per_cm3": 3.8e+20, "distance_to_the_next_conduction_band_of_its_spin_eV": 0.02, "hole_mass_mₑ": 6.1, "hole_masses_by_direction_mₑ": {"along b": 3.5, "at 6° from the normal to the bc plane": 6.1, "at 6° from c": 24}, "hole_density_of_states_mass_mₑ": 9.8, "effective_density_of_valence_states_at_300_K_per_cm3": 7.8e+20, "distance_to_the_next_valence_band_of_its_spin_eV": 1.25}, "structure": {"cell": {"a": 5.637, "b": 9.681, "c": 5.546, "beta": 110.55}, "sites": [["Na", "2a", 0, 0, 0], ["Na", "4g", 0, 0.3234, 0], ["Na", "4h", 0, 0.1676, 0.5], ["Os", "2d", 0, 0.5, 0.5], ["O", "4i", 0.2998, 0, 0.7033], ["O", "8j", 0.2116, 0.3595, 0.717]], "relaxed_in": "r²SCAN", "starting_structure": "a calculated one from the Materials Project"}, "ground_state": {"method": "r²SCAN", "program": "dft", "energy_above_hull_meV_per_atom": 0, "magnetic_order": "antiferromagnetic"}, "notes_on_the_results": {"notes": ["The gap of these bands, 0.21 eV, is well under HSE06's, 1.42, but HSE06 can overstate the gaps of such compounds, so either may be the nearer.", "The real crystal may be a metal, without these band edges.", "The magnetic cell is twice as large as the crystal's primitive cell. That folds the bands, so the next band can be the same one, brought from another wavevector.", "The remaining notes are on the crystal's structure and ground state.", "Without a U, the gap in r²SCAN of a compound with moments on an open d shell can be several times too narrow."]}, "run_times": {"this_property": ["r²SCAN single point with band energies, 6 runs (24 atoms, 300 k-points, spin-polarised): from 24 s (bands at 60 k-points) to 70 s (bands at 320 k-points) on 16 vCPUs (AMD EPYC), summing to 4.8 min.", "BoltzTraP2, band interpolation and Boltzmann transport (24 atoms, 10 bands, 573 irreducible k-points): 7 s on 4 vCPUs (AMD EPYC).", "Together these used 76 vCPU-minutes."]}}